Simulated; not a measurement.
{"formula": "Ba2MgPd4Ga3", "space_group": "P-4m2", "property": "Bader charges", "method": {"name": "r²SCAN, with Bader's analysis of the density", "program": "our DFT code", "known_error": "In our tests on over 100 crystals, our DFT code's and VASP's mean charges of an element differed by 0.01 e in the median, and by about 0.3 e at most, in perchlorates, where our DFT code's match a calculation with all the electrons."}, "notes": ["Sites are numbered by element in the order of the structure's list, and are given only where an element's atoms differ by 0.05 e or more.", "A Bader charge is not an oxidation state: in a salt it's usually smaller, and in an alloy it also counts how the atoms share the space.", "Our own script averages the atoms' charges, and gives any maximum of the density on a bond between two like atoms of a non-metal or metalloid to those atoms.", "Electrons between the atoms, as in an electride, count as an atom's unless the density has a maximum there."], "structure": {"cell": {"a": 4.506, "c": 10.676}, "sites": [["Ba", "2g", 0, 0.5, 0.2578], ["Mg", "1a", 0, 0, 0], ["Pd", "1c", 0.5, 0.5, 0.5], ["Pd", "1d", 0, 0, 0.5], ["Pd", "2g", 0, 0.5, 0.8651], ["Ga", "1b", 0.5, 0.5, 0], ["Ga", "2g", 0, 0.5, 0.6132]], "relaxed_in": "r²SCAN", "starting_structure": "a calculated one from the Alexandria database"}, "values": {"mean_charges_e": {"Ba": 1.25, "Mg": 1.45, "Pd": -1.06, "Ga": 0.1}, "charges_of_unlike_sites_e": {"Pd1": -0.72, "Pd2": -0.71, "Pd3": -1.41, "Ga1": -0.04, "Ga2": 0.18}, "mean_basin_volumes_Å3": {"Ba": 25.5, "Mg": 7.5, "Pd": 25.8, "Ga": 18.4}}, "ground_state": {"method": "r²SCAN", "program": "our DFT code", "energy_above_hull_meV_per_atom": 43, "magnetic_order": "none"}, "run_times": {"this_property": ["Our DFT code, r²SCAN single point with Bader charges (10 atoms, 384 k-points): 40 s on 4 vCPUs (AMD EPYC)."]}}